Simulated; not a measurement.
{"formula": "Rb3Ce3GeS8", "space_group": "R-3m", "property": "band gap", "method": {"name": "HSE06, without phonons or spin–orbit coupling", "program": "The DFT code, with its own PAW data", "known_error": "We have no test on such magnets, and in our tests on 44 magnetic insulators of 3d metals HSE06 missed the measured gap by 0.7 eV on average."}, "notes": ["The remaining notes are on the crystal's structure and ground state.", "r²SCAN leaves the 4f electron of trivalent Ce at the Fermi level, which can make an insulator a metal. A partly filled 4f shell has several states in r²SCAN, and a calculation can end in one that is up to 0.1 eV per atom above the lowest.", "r²SCAN+rVV10 can give a metal moments that are too large, or that the real one lacks, and can choose the wrong order."], "caution": "The crystal's structure or ground state is in some doubt; see the notes after the results.", "values": {"band_gap_eV": 1.12, "gap_type": null, "least_direct_gap_eV": null, "sizes_of_the_largest_moments_within_atomic_spheres_μB": {"Ce": 0.99}}, "structure": {"cell": {"a": 8.185, "c": 22.836}, "sites": [["Rb", "9d", 0.5, 0, 0.5], ["Ce", "9e", 0.5, 0, 0], ["Ge", "3a", 0, 0, 0], ["S", "6c", 0, 0, 0.2673], ["S", "18h", 0.1659, 0.8341, 0.0615]], "relaxed_in": "r²SCAN+rVV10", "starting_structure": "a calculated one from the Alexandria database"}, "ground_state": {"method": "r²SCAN+rVV10", "program": "dft", "energy_above_hull_meV_per_atom": 114, "band_gap_eV": 0.0, "magnetic_order": "ferromagnetic", "kind_of_order_is_decided_in_this_method": false}, "notes_on_the_results": {"notes": ["By itself the majority spin has a gap of 1.12 eV, and the minority spin one of 1.12.", "The band edges were sought over the whole zone, but the least direct gap wasn't.", "HSE06's state is the lowest that the DFT code found in a search among other orbitals, spin states and valences, in the ground state's cell and magnetic order.", "It lies 21 meV per atom below the state that HSE06 reaches without a search, which over the whole zone has no gap, or one under 0.05 eV.", "That search began from the moments of a lower state that a first one had met.", "Atoms of Ce whose moments are alike in size in r²SCAN+rVV10, at about 0.40 μB, have from 0.00 to 0.99 μB in it.", "Its electrons have less symmetry than the structure, which wasn't relaxed in that state.", "A distortion would probably widen the gap.", "The search can miss a lower state, and doesn't try orders of the charges or orbitals that need a larger cell.", "The gap is from a k-mesh of 50 points, and changes by under 1% on one of 147.", "The structure was relaxed as a metal's, since r²SCAN+rVV10 leaves it no gap.", "The remaining notes are on the crystal's structure and ground state.", "The magnetic order is undecided, since the lowest states are too close to rank with confidence.", "The ground state's Fermi level lies less than 0.1 eV below a gap of about 0.4 eV, with 2 holes between them for every 15 atoms."]}, "run_times": {"this_property": ["HSE06 single point (15 atoms, 50 k-points, spin-polarised): 63 s on 16 vCPUs (Intel Xeon).", "HSE06 first search for a lower state of the electrons (15 atoms, 50 k-points, spin-polarised): 28 min on 16 vCPUs (Intel Xeon).", "HSE06 single point from a lower state's moments (15 atoms, 50 k-points, spin-polarised): 57 s on 16 vCPUs (Intel Xeon).", "HSE06 search for a lower state of the electrons (15 atoms, 50 k-points, spin-polarised): 9.5 min on 16 vCPUs (Intel Xeon).", "HSE06 single point with a search for the band edges (15 atoms, 50 k-points, spin-polarised): 36 s on 16 vCPUs (Intel Xeon).", "HSE06 single point with a search for the band edges, on a denser k-mesh (15 atoms, 147 k-points, spin-polarised): 1.9 min on 16 vCPUs (Intel Xeon).", "HSE06 single point, repeated for the band edges of the state without a search (15 atoms, 50 k-points, spin-polarised): 51 s on 16 vCPUs (Intel Xeon).", "HSE06 single point for the band edges of the state without a search (15 atoms, 50 k-points, spin-polarised): 50 s on 16 vCPUs (Intel Xeon).", "Together these used 12 vCPU-hours."]}}